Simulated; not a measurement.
{"film": "amorphous In–Ga–Zn oxide (In:Ga:Zn = 4:1:1)", "defect": "an oxygen vacancy", "method": "Plane-wave PAW DFT in VASP 6.6.1, with the potentials In_d, Ga_d_GW, Zn, O and H, at 450 eV, in a periodic amorphous cell of about 72 metal atoms, made self-consistent at the one k-point (¼, ¼, ¼). Each run begins with a rough one in PBEsol, which in a charged cell gives a BRMIX warning, as it starts from neutral atoms. Every run is a single point at a structure that r²SCAN relaxed in our DFT code, in a cell that a learned potential had quenched. A defect's structure is a minimum from a search about one site. It needn't be the lowest there, nor its charge the stable one. The cell has one defect for about 100 O, and a uniform background cancels any charge. Its O are matched to the perfect film's by the least movement, which also names any vacant site, and a distance from the defect is from the nearest of that site and its H. r²SCAN and LAK are meta-GGAs, and HSE06 is a screened hybrid. A shift is a core electron's binding energy, as XPS sees it, less its element's mean in the perfect cell. An initial-state shift has no hole, and is that of the depth of r²SCAN's 1s level, for the metals too. A shift with the hole comes from the cost in total energy of taking an electron from one atom's O 1s, In 3d, Ga 2p or Zn 2p shell and out of the cell, while the valence electrons relax, without spin, and the atoms and the other core electrons are held. That cost less the 1s level's depth is set against its mean over eight O, or two atoms of that metal, drawn at random from the perfect cell, and the difference is added to the initial-state shift. A defect's cell is aligned with the perfect one on the levels of the half of the atoms that lie furthest from the defect. The atoms described are any hydroxyl's O, the nearest metal to any H on metal and, where electrons are trapped, the nearby metal or pair of metals whose spheres gain most s electrons in r²SCAN. Beside an H, those must also match the metals that hold the electrons in our DFT code. If that leaves no O or no metal, the most changed one is added, which is that within 4 Å whose 1s level the defect moves most, up or down. In, Ga and Zn count as bonded to O within 2.65, 2.35 and 2.5 Å, and to H within 2.45, 2.2 and 2.25, and H to O within 1.3.", "film's_making": "The film is modelled by 7 cubic, periodic and stoichiometric cells of 174 atoms, with no surface and no hydrogen of their own. A learned potential cooled each from a melt, at 10 K/ps from 1,900 to 700 K, at no pressure. 1 more of this film's cells was dropped for beginning to crystallise. r²SCAN relaxed the cells to zero pressure, though a cube keeps a shear stress of about 1 GPa, and aged them: it put a vacancy (neutral, and +2) or a proton at each O, or a hydride beside each metal atom, relaxed, undid that and relaxed again, and kept any form that was over 0.04 eV lower with no O–O or metal–metal bond. A wider search can still find lower ones. A sputtered or ALD film isn't made so, and its structure may differ.", "known_errors": "An initial-state shift can have the wrong sign beside a defect: in our first 450 or so defects, r²SCAN's hole added 0.4 to 1.0 eV at a hydroxyl, and took 0.3 to 1.0 eV from a metal with trapped electrons, 0.2 ± 0.1 from a hydride's metal and 0.1 ± 0.2 from an O beside a vacancy. Beside a charged defect that was alone, with no free carriers, the shifts would be roughly 0.2 eV higher for each positive charge and lower for each negative one, which can be 100% of them, and that isn't added. The few drawn atoms leave the zero of the shifts with a hole unsure by about 0.04 eV, or 8% of a shift of 0.5 eV. In five defects' cells, a cutoff of 600 eV or four k-points moved r²SCAN's shifts by at most 0.01 eV, or 2% of their mean size. Between gases, such shifts were within about 5% of those of PySCF with all electrons, though each metal had only two or three gases. No larger cell was tried, and no second code has repeated a film.", "lab_check": "Against hydroxyls' measured O 1s shifts in eight crystalline hydroxides and oxyhydroxides, r²SCAN's were 14% (0.16 eV) off on average, mostly too small, which passes our bar of 25%. LAK's and HSE06's were 12% off. In amorphous InGaZnO₄, ZnGa₂O₄ and ZnAl₂O₄, seven separations of O 1s from a metal's line, less the same in that metal's own oxide, were 92% (0.23 eV) off in r²SCAN, which misses that bar, though the sources themselves scatter by 0.1 to 0.3 eV. The shifts of metal–metal bonds in GaSe and InSe had the right sign and were 33% too small, but are too few for a test. No shift at a vacancy or a hydride was checked.", "series": "XPS shifts: oxygen vacancies in amorphous In–Ga–Zn oxide (In:Ga:Zn = 4:1:1)", "cell": {"name": "cell 2, site 167", "atoms_with_no_defect": "In48 Ga12 Zn12 O102", "side_Å": 13.23, "film's_density_g/cm³": 6.37}, "charge": "+2", "metals_about_the_vacant_site_in_the_perfect_film": "In2Ga", "atoms_within_4_Å_of_the_defect_or_described_below,_by_their_numbers_in_this_cell,_xyz_in_Å": "the vacant site: 0.00 0.00 0.00; O 155: -0.22 0.42 -1.81; O 134: -2.00 -0.14 0.57; In 29: 1.60 0.97 -1.02; In 5: -1.31 -1.30 -1.12; Ga 56: -1.13 1.30 1.35; O 125: 0.64 -2.37 0.25; O 89: 0.63 1.71 2.18; O 105: 2.77 0.44 0.67; O 88: -1.01 2.85 0.42; In 21: 2.49 -1.63 1.16; O 127: 1.54 -0.98 2.91; O 117: 1.72 2.99 -0.77; O 94: 2.57 -0.15 -2.45; O 116: -0.18 -2.65 -2.43; O 152: -2.73 -0.24 -2.44; O 145: -1.84 1.19 3.04; In 43: -1.39 1.13 -3.45; In 33: 1.71 -3.15 -1.59; In 42: 2.49 0.89 2.90; In 4: 0.83 3.65 1.20; In 39: -3.24 -0.92 2.16", "atoms": [{"line": "O 1s of atom 134", "is": "the most changed O within 4 Å", "neighbours_(and_how_many_O_each_metal_has)": "Ga at 1.85 Å (4 O), In at 2.16 Å (6 O), In at 2.16 Å (5 O)", "from_the_defect_Å": 2.09, "in_the_perfect_film": "Ga at 1.95 Å (5 O), In at 2.15 Å (6 O), In at 2.19 Å (5 O), In at 2.31 Å (6 O)", "moved_from_there_Å": 0.76, "initial-state_shift_in_r²SCAN_eV": 0.71, "of_which_the_change_from_the_perfect_film_eV": 0.78, "shift_with_the_hole_eV": {"r²SCAN": 0.56, "LAK": 0.6, "HSE06": 0.59}}, {"line": "Ga 2p of atom 56", "is": "the most changed metal within 4 Å", "neighbours": "O at 1.81, 1.83, 1.85 and 2.00 Å; nearest metal Ga at 2.83 Å", "from_the_defect_Å": 2.19, "in_the_perfect_film": "O at 1.84, 1.88, 1.89, 1.95 and 2.24 Å; nearest metal Ga at 2.96 Å", "moved_from_there_Å": 0.29, "initial-state_shift_in_r²SCAN_eV": 0.46, "of_which_the_change_from_the_perfect_film_eV": 0.62, "shift_with_the_hole_eV": {"r²SCAN": 0.41, "LAK": 0.44, "HSE06": 0.45}}], "other_atoms_within_4_Å": {"columns": "the atom (and its neighbours), its distance from the defect in Å, its initial-state shift in r²SCAN, and the change in that from the perfect film, in eV", "rows": ["O 155 (In3, was In4) 1.87 0.15 0.41", "In 29 (4 O, was 5 O) 2.13 0.30 0.47", "In 5 (6 O) 2.16 0.45 0.09", "O 125 (In4, was In3) 2.47 0.45 0.58", "O 89 (In2Ga2) 2.84 0.45 0.52", "O 105 (In3Zn) 2.88 0.40 0.29", "O 88 (In2Ga) 3.05 -0.01 0.27", "In 21 (5 O) 3.19 0.08 0.23", "O 127 (In2Ga) 3.43 -0.27 0.06", "O 117 (In3) 3.54 0.05 0.53", "O 94 (In2Ga) 3.55 -0.14 -0.19", "O 116 (In4) 3.60 0.55 -0.14", "O 152 (In3Ga, was In2Ga) 3.67 0.26 0.12", "O 145 (Ga2Zn, was InGa2Zn) 3.74 0.12 0.24", "In 43 (6 O) 3.89 0.21 0.16", "In 33 (5 O) 3.92 0.35 0.06", "In 42 (6 O, was 5 O) 3.92 0.45 0.33", "In 4 (6 O) 3.93 0.09 0.47", "In 39 (5 O, was 6 O) 4.00 0.10 0.30"]}, "initial-state_shifts_in_r²SCAN_of_the_cell's_101_O": {"mean_change_from_the_perfect_film_of_the_12_within_4_Å_eV": 0.29, "greatest_eV": {"here": 0.87, "at_the_same_sites_in_the_perfect_film": 0.87}, "number_over_+0.8_eV": {"here": 1, "at_the_same_sites_in_the_perfect_film": 1}}, "rough_addition_to_the_shifts_beside_the_defect_if_it_were_alone,_with_no_background_or_free_carriers,_as_a_point_charge_in_the_film's_calculated_static_permittivity_eV": 0.36, "mean_seconds_for_one_hole_on_16_vCPUs,_with_the_last_two_starting_from_r²SCAN's_orbitals": {"the start in PBEsol": 316, "r²SCAN": 484, "LAK": 642, "HSE06": 3098}, "run_times": ["r²SCAN ground state, with core levels and field gradients, in VASP, 2 runs (173 to 174 atoms): 659 to 924 s each on 16 vCPUs (AMD EPYC).", "single points with a core hole in r²SCAN, then LAK, then HSE06, in VASP, 2 runs (173 atoms): 4,515 to 4,567 s each on 16 vCPUs (AMD EPYC, Intel Xeon).", "LAK ground state, with core levels and field gradients, in VASP (173 atoms): 702 s on 16 vCPUs (Intel Xeon).", "HSE06 ground state, with core levels and field gradients, in VASP (173 atoms): 2,133 s on 16 vCPUs (AMD EPYC)."]}